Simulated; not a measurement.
{"formula": "C18H16CdN14O2", "space_group": "P-1", "property": "band gap", "method": {"name": "HSE06, without phonons or spin–orbit coupling, but for the values that name the coupling", "program": "dft", "known_error": "In our tests on crystals other than halides to which it gave 4 to 6 eV, HSE06 missed 14 measured band gaps by 0.4 eV on average, nearly always too narrow, and 28 edges of absorption by as much, either way."}, "notes": ["Coordinates of k are in the reciprocal axes of the conventional cell."], "structure": {"cell": {"a": 7.57, "b": 7.835, "c": 8.785, "alpha": 99.75, "beta": 94.99, "gamma": 108.7}, "sites": [["Cd", "1a", 0, 0, 0], ["C", "2i", 0.1252, 0.3573, 0.2963], ["C", "2i", 0.152, 0.2307, 0.4937], ["C", "2i", 0.2632, 0.7318, 0.5141], ["C", "2i", 0.2864, 0.5732, 0.5499], ["C", "2i", 0.3639, 0.901, 0.6111], ["C", "2i", 0.4095, 0.5831, 0.681], ["C", "2i", 0.397, 0.9081, 0.1597], ["C", "2i", 0.4891, 0.9138, 0.7427], ["C", "2i", 0.5089, 0.7527, 0.7767], ["O", "2i", 0.2019, 0.2476, 0.9003], ["N", "2i", 0.0594, 0.1779, 0.2473], ["N", "2i", 0.0759, 0.0969, 0.3718], ["N", "2i", 0.1722, 0.6951, 0.0025], ["N", "2i", 0.1878, 0.398, 0.4522], ["N", "2i", 0.234, 0.8749, 0.0664], ["N", "2i", 0.2927, 0.6227, 0.0533], ["N", "2i", 0.4364, 0.7525, 0.153], ["H", "2i", 0.1329, 0.4565, 0.2235], ["H", "2i", 0.1719, 0.2142, 0.6129], ["H", "2i", 0.1683, 0.7253, 0.4118], ["H", "2i", 0.2277, 0.3755, 0.9556], ["H", "2i", 0.3251, 0.2445, 0.8747], ["H", "2i", 0.3476, 1.0244, 0.5823], ["H", "2i", 0.4304, 0.4602, 0.7077], ["H", "2i", 0.3964, 0.24, 0.1212]], "relaxed_in": "r²SCAN+rVV10", "starting_structure": "a measured one from the Crystallography Open Database"}, "values": {"band_gap_eV": 4.3, "gap_type": "indirect", "valence_top_at": "zone-boundary point k = (0, 0.5, −0.5)", "conduction_bottom_at": "zone-boundary point k = (0, 0, 0.5)", "least_direct_gap_eV": 4.34, "least_direct_gap_at": "zone-boundary point k = (0.5, 0, −0.5)", "band_gap_with_spin_orbit_eV": 4.3}, "ground_state": {"method": "r²SCAN+rVV10", "program": "dft", "energy_above_hull_meV_per_atom": 238, "band_gap_eV": 3.55, "magnetic_order": "none"}, "notes_on_the_results": {"notes": ["Spin–orbit coupling doesn't change the gap in r²SCAN on this structure, and so is taken not to change HSE06's."]}, "run_times": {"this_property": ["HSE06 single point with band energies (51 atoms, 12 k-points, bands at 7 k-points): 26 s on 16 vCPUs (AMD EPYC).", "r²SCAN single point, 2 runs (51 atoms): 10 s (3×3×3 k-mesh) and 22 s (96 k-points) on 16 vCPUs (AMD EPYC).", "r²SCAN single point with band energies, 3 runs (51 atoms, 3×3×3 k-mesh): from 14 s (bands at 30 k-points) to 22 s (bands at 106 k-points) on 16 vCPUs (AMD EPYC), summing to 52 s.", "r²SCAN+SOC single point with band energies (51 atoms, 3×3×3 k-mesh, with a search for the band edges over many further k-points): 23 s on 16 vCPUs (AMD EPYC).", "Together these used 35 vCPU-minutes.", "Of these, the runs added for a study of the band edges with spin–orbit coupling (methods run: r²SCAN, r²SCAN+SOC) used 29 vCPU-minutes.", "A calculation may also rest on runs that weren't added for it."]}}